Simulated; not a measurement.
{"formula": "Rb2BaCdSb2", "space_group": "Pmc2_1", "property": "effective masses", "method": {"name": "r²SCAN+rVV10 without spin–orbit coupling or phonons, as the bare bands' conductivity masses, averaged over each edge's carriers at 300 K", "program": "The DFT code and BoltzTraP2 26.3.1", "known_error": "In our tests against HSE06 with spin–orbit coupling, r²SCAN's mean masses were 8% off for the electrons of 12 semiconductors and 13% off for the holes of nine, which were mostly too light."}, "notes": ["A carrier's mass is the harmonic mean over directions.", "The distance to the next band is the least at one k-point, among the states within 0.1 eV of the edge.", "Spin–orbit coupling on its heavy atoms can change the masses markedly.", "Coordinates of k are in the reciprocal axes of the conventional cell.", "The remaining notes are on the crystal's structure and ground state.", "Without spin–orbit coupling, a narrow gap in r²SCAN+rVV10 of a compound of Sb, Te, Hg or Tl can be too wide as well as too narrow.", "With spin–orbit coupling a gap in r²SCAN+rVV10 is usually too narrow, so it needn't be nearer the real one than the gap without."], "caution": "Some of these results are doubtful; see the notes after them.", "structure": {"cell": {"a": 5.118, "b": 10.149, "c": 8.528}, "sites": [["Rb", "2a", 0, 0.1588, 0], ["Rb", "2b", 0.5, 0.0755, 0.316], ["Ba", "2a", 0, 0.4544, 0.333], ["Cd", "2b", 0.5, 0.3279, 0.6801], ["Sb", "2a", 0, 0.1917, 0.5943], ["Sb", "2b", 0.5, 0.3926, 0.0448]], "relaxed_in": "r²SCAN+rVV10", "starting_structure": "a calculated one, made by putting other elements into a structure from the Materials Project or the Crystallography Open Database and relaxing it with the learned potential PET-OMat"}, "values": {"electron_mass_mₑ": 0.16, "electron_masses_by_direction_mₑ": {"along a": 0.11, "along c": 0.18, "along b": 0.24}, "electron_density_of_states_mass_mₑ": 0.15, "effective_density_of_conduction_states_at_300_K_per_cm3": 1.5e+18, "conduction_bottom_at": "Γ", "distance_to_the_next_conduction_band_eV": 0.97, "hole_mass_mₑ": 0.88, "hole_masses_by_direction_mₑ": {"along a": 0.56, "along c": 0.65, "along b": 11}, "hole_density_of_states_mass_mₑ": 1.4, "effective_density_of_valence_states_at_300_K_per_cm3": 4.2e+19, "valence_top_at": "zone-boundary point k = (0, 0.5, 0)", "distance_to_the_next_valence_band_eV": 0.0}, "ground_state": {"method": "r²SCAN+rVV10", "program": "dft", "energy_above_hull_meV_per_atom": 0, "magnetic_order": "none"}, "notes_on_the_results": {"notes": ["HSE06 puts the valence top at Γ, so the holes' masses may differ from these.", "With spin–orbit coupling the valence top is at Γ, so the holes' masses may differ from these."]}, "run_times": {"this_property": ["r²SCAN+rVV10 single point with band energies, 6 runs (12 atoms, 48 k-points): from 21 s (bands at 36 k-points) to 50 s (bands at 320 k-points) on 16 vCPUs (Intel Xeon), summing to 3.8 min.", "BoltzTraP2, band interpolation and Boltzmann transport (12 atoms, 5 bands, 444 irreducible k-points): 9 s on 4 vCPUs (AMD EPYC).", "Together these used 62 vCPU-minutes."]}}